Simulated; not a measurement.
{"formula": "C2HO2Cl3", "space_group": "P2_1/c", "property": "orbital make-up of the electronic states", "method": {"name": "r²SCAN+rVV10, with Löwdin's projections of the states", "program": "our DFT code", "known_error": "In our tests on 61 crystals, our DFT code and VASP agreed within 0.05 eV on a centre and 1 point on a share nine times in ten, but another choice of orbitals often changes a share by 10 to 60% of itself, and typically moves a centre by 0.1 eV, or by 0.3 for an early metal's d and 0.7 for a metal's p."}, "notes": ["Our DFT code projects the states on free atoms' orbitals, made orthogonal by Löwdin's method, and our own script averages over energy, so counts and shares are approximate.", "A shell's centre is the mean energy of the middle 80% of its filled states, over all its element's atoms, and its marks are the means around their 10% and 90% points. Its count includes its share of the bonds, so a formally empty shell has one too.", "Energies are from the valence-band top, and states are counted down to −12 eV. A shell may have gaps between its marks, so its centre is a mean and needn't be a level. Weight in a distant band can pull a mark far out, and the centre too.", "The shares of the highest filled and the lowest empty state are means over any states that are degenerate with them. Those within 0.3 eV can differ, since a flatter band nearby can outweigh that state.", "The rest of the states lies in shells that aren't named, such as most elements' outer s, or in no orbital, as between the atoms.", "The remaining notes are on the crystal's structure and ground state.", "In a crystal of molecules, the gap in r²SCAN+rVV10 was typically 35 to 45% narrower than by G₀W₀ in our tests."], "caution": "Some of these results are doubtful; see the notes after them.", "values": {"filled_shells": {"C 2p": {"electrons_per_atom": 2.0, "centre_eV": -5.81, "lower_mark_eV": -10.4, "upper_mark_eV": -3.1}, "H 1s": {"electrons_per_atom": 0.4, "centre_eV": -8.17, "lower_mark_eV": -11.5, "upper_mark_eV": -3.6}, "O 2p": {"electrons_per_atom": 4.7, "centre_eV": -3.59, "lower_mark_eV": -8.2, "upper_mark_eV": -0.6}, "Cl 3p": {"electrons_per_atom": 5.0, "centre_eV": -1.68, "lower_mark_eV": -5.5, "upper_mark_eV": -0.2}}, "shares_within_0.3_eV_of_the_valence_band_top_percent": {"Cl 3p": 70, "O 2p": 26, "C 2p": 3, "the rest": 1}, "shares_within_0.3_eV_of_the_conduction_band_bottom_percent": {"C 2p": 42, "O 2p": 24, "Cl 3p": 22, "the rest": 13}, "shares_of_the_highest_filled_state_percent": {"Cl 3p": 62, "O 2p": 36, "C 2p": 1, "the rest": 1}, "shares_of_the_lowest_empty_state_percent": {"C 2p": 45, "O 2p": 26, "Cl 3p": 19, "the rest": 10}}, "structure": {"cell": {"a": 6.053, "b": 9.479, "c": 10.905, "beta": 119.02}, "sites": [["C", "4e", 0.0559, 0.1364, 0.3963], ["C", "4e", 0.1012, 0.2411, 0.8174], ["H", "4e", 0.2204, 0.0263, 0.562], ["O", "4e", 0.1547, 0.587, 0.1458], ["O", "4e", 0.2603, 0.0999, 0.5084], ["Cl", "4e", 0.1532, 0.0887, 0.924], ["Cl", "4e", 0.1669, 0.7156, 0.848], ["Cl", "4e", 0.3694, 0.2224, 0.2983]], "relaxed_in": "r²SCAN+rVV10", "starting_structure": "a measured one from the Crystallography Open Database"}, "ground_state": {"method": "r²SCAN+rVV10", "program": "our DFT code", "energy_above_hull_meV_per_atom": 101, "magnetic_order": "none"}, "notes_on_the_results": {"notes": ["What a shell has below the lowest energy that is counted, as in the 2s bands of N, O and F, is left out, so its count can be short. That limit may run through a band here, so the marks and centres of C 2p and H 1s may depend on it."]}, "run_times": {"this_property": ["Our DFT code, r²SCAN+rVV10 single point with density of states (32 atoms, 36 k-points, 324-point k-mesh for the density of states): 85 s on 16 vCPUs (Intel Xeon)."]}}